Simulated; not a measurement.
{"formula": "PaZr4S8", "space_group": "R-3m", "property": "electric field gradients and quadrupole couplings", "method": {"name": "r²SCAN", "program": "dft", "known_error": "In our tests on 74 crystals, none a known magnet or with a U, 83 quadrupole couplings lay typically 10% from the measured ones, but small ones can be far off, and in four salts with nearly degenerate d orbitals Fe's Mössbauer splittings were mostly 1.6 to 3 times too large."}, "notes": ["The gradients are for atoms at rest. Vzz is the tensor's principal value of largest size. A coupling is the size of eQVzz/h, for the isotope's tabulated quadrupole moment Q (Stone, IAEA, INDC(NDS)-0833, 2021). A site's number counts its element's sites in the structure's order.", "Spin–orbit coupling is left out, which can move the gradients at and beside Pa. In our tests it moved some heavy elements' by next to nothing, and Bi's in Bi₂Se₃ by over half.", "The gradients are those of the magnetic state, whose order, uneven filling of the orbitals or slight distortion can give a site a gradient or an asymmetry that the structure's symmetry forbids. Where it makes a site's atoms differ, the largest is given. An NQR line leaves out the hyperfine field of that order, which would split it.", "The remaining notes are on the crystal's structure and ground state.", "Few compounds of Pa have been made, so a missing competing phase is likelier than usual.", "A partly filled 5f shell has several states in r²SCAN, and a calculation can end in one that is up to 0.1 eV per atom above the lowest, with another gap and another ranking of the magnetic orders. In our tests, r²SCAN's volumes for metals with moments on uranium, plutonium or americium ran from 6% too small to 15% too large.", "The ground state's moments on protactinium are the spins alone, without the orbital moments that spin–orbit coupling brings. The real moments on protactinium, and their order, may be quite different, and in many such metals they vanish.", "DFT can miss strong correlation in the 5f bands of protactinium, so the real states at the Fermi level may be quite different.", "r²SCAN can give a metal moments that are too large, or that the real one lacks, and can choose the wrong order."], "caution": "Some of these results are doubtful; see the notes after them.", "values": {"sites": {"Pa": {"Vzz_1e21_V_per_m2": null}, "Zr1": {"Vzz_1e21_V_per_m2": -2.52, "asymmetry": 0.0, "isotope": "91Zr", "quadrupole_coupling_size_MHz": 10.7, "highest_NQR_line_MHz": 3.22}, "Zr2": {"Vzz_1e21_V_per_m2": -1.83, "asymmetry": 0.19, "isotope": "91Zr", "quadrupole_coupling_size_MHz": 7.78, "highest_NQR_line_MHz": 2.32}, "S1": {"Vzz_1e21_V_per_m2": 0.08, "asymmetry": 0.0, "Vzz_axis": "along c", "isotope": "33S", "quadrupole_coupling_size_MHz": 0.135, "highest_NQR_line_MHz": 0.067}, "S2": {"Vzz_1e21_V_per_m2": -1.43, "asymmetry": 0.33, "Vzz_axis": "along its bonds to Pa and Zr", "isotope": "33S", "quadrupole_coupling_size_MHz": 2.4, "highest_NQR_line_MHz": 1.22}}}, "structure": {"cell": {"a": 7.311, "c": 18.777}, "sites": [["Pa", "3a", 0, 0, 0], ["Zr", "3b", 0, 0, 0.5], ["Zr", "9d", 0.5, 0, 0.5], ["S", "6c", 0, 0, 0.2437], ["S", "18h", 0.1633, 0.8367, 0.5818]], "relaxed_in": "r²SCAN", "starting_structure": "a calculated one from the Alexandria database"}, "ground_state": {"method": "r²SCAN", "program": "dft", "energy_above_hull_meV_per_atom": 0, "magnetic_order": "ferromagnetic"}, "notes_on_the_results": {"notes": ["In 10²¹ V/m², Vzz comes out as −4.85 (asymmetry 0.00) at Pa. That isn't given as a value, since the f shell may be partly filled, and this calculation can't be relied on for which of its orbitals are filled.", "By Löwdin's projections, S1's p orbital along the axis of Vzz holds 1.57 electrons, and the two across it 1.55 each on average; S2's p orbital along the axis of Vzz holds 1.51 electrons, and the two across it 1.52 each on average. These counts move charge from anions to cations, so they compare only between sites with like neighbours, and to about 0.03 electron. In our tests an imbalance of under 0.2 electron followed the gradient poorly.", "At Zr1 and Zr2, a coarser mesh of k-points may change the gradient by up to a quarter, or by 0.04 × 10²¹ V/m² where it is small."]}, "run_times": {"this_property": ["r²SCAN single point with electric field gradients, 2 runs (13 atoms, spin-polarised): 23 s (7×7×7 k-mesh) and 46 s (9×9×9 k-mesh) on 16 vCPUs (Intel Xeon).", "r²SCAN single point (13 atoms, 7×7×7 k-mesh, spin-polarised): 30 s on 16 vCPUs (Intel Xeon).", "Together these used 26 vCPU-minutes."]}}